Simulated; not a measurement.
{"material": "amorphous SiO₂/largely crystalline HfO₂ with an oxide layer of 75% Be and 25% Ta", "family": "dipole layers between amorphous silica and largely crystalline hafnia", "design": {"dopant": "Be", "codopant": "Ta", "share": 25}, "added_cations_1e14_per_cm2": {"Be": 5.44, "Ta": 1.81}, "method": "Learned potentials made this structure. NEP89 quenched the two films, and PET-MAD relaxed them, and then, with every mass set to 25 u, melted the middle of the stack at 5000 K, held it at 3200 K for 4.5 ps, cooled it to 1400 K in 9 ps and then to 100 K, and relaxed it. r²SCAN at 500 eV (PAW, Γ point, dipole correction) then relaxed it for up to 12 steps, towards 0.12 eV/Å. Atoms tagged 0 stayed where the potentials put them, and those tagged 2 moved as one body. The undoped stacks' and crystalline oxides' values were calculated beforehand in the DFT code, with the same PAW files. A threshold shift is the vacuum step of a blank, which is the same stack with a layer of HfO₂, less this stack's.", "check_against_measurements": "This method missed its check: for six elements, differences between mean shifts were 0.32 V off, where 0.25 was allowed and predicting no change gives 0.44. That supports a large change's direction, and not its size. The other quantities are unchecked. No measured shift was compared for Be.", "limits": "There is no silicon channel, gate metal or fixed charge, and the layer was put at the interface by hand. The potentials have no explicit long-range electrostatics. PET-MAD's energies favour large dipoles more than r²SCAN's do, so it probably exaggerates differences between layers. The slab's free faces can set its gap. The melt's height is fixed by an assumed volume for each oxide, which the added thickness mostly repeats.", "note": "This is one small glass. Its step scatters from glass to glass by 0.6 to 1.2 V, depending on the layer, so only the mean of many is a prediction. A state's shares are as the DFT code divides it among the atoms, and another division would give other shares.", "zero_of_the_shifts": "The blank only adds HfO₂ to HfO₂, which should shift nothing, yet its vacuum step lies 0.26 ± 0.05 V from that of the stack with no layer, for an unknown cause. So the zero of these shifts is unsure by about that much, and those from the blank were mostly more negative than the measured ones.", "threshold_shift_of_all_cells_V": {"mean": 0.172, "standard_error": 0.075, "cells": 128, "mean_from_the_stack_with_no_layer": 0.437}, "r2SCAN": {"vacuum_step_hafnia_less_silica_eV": -1.667, "slab_gap_eV": 4.007, "highest_filled_state_shares": {"Si": 0.02, "O": 0.94, "Hf": 0.0, "Be": 0.03, "Ta": 0.0}, "lowest_empty_state_shares": {"Si": 0.0, "O": 0.34, "Hf": 0.17, "Be": 0.01, "Ta": 0.48}, "threshold_shift_V": 0.158, "largest_force_left_eV_per_angstrom": 0.058, "dopants": {"Be": {"effective_coordination_number": 3.19, "oxygen_bond_angstrom": 1.572, "share_of_its_oxygens_on_Si": 0.33, "share_of_its_oxygens_on_Hf": 0.83}, "Ta": {"effective_coordination_number": 5.02, "oxygen_bond_angstrom": 1.935, "share_of_its_oxygens_on_Si": 0.3, "share_of_its_oxygens_on_Hf": 0.7}}, "Si_O_Si_bridges": 42, "oxygens_on_one_Si": 12, "O_O_bonds": 0}, "structure_from_the_learned_potentials": {"cell_angstrom": [10.5, 10.5, 28.0], "elements": "Si O O O O O O Si O Si O O Si O Si Si O O O O O O O Si O Si Si Si O Si O O Si O Si O O O Si Si O O O O O O Si Si O O O O O O Si Si O O O O O Si Si O O O O Si O Si O Si O Hf Hf O Hf Hf Hf O O Hf Hf O O Hf Hf O Hf O O O O O O O Hf O Hf Hf O O O Hf O O O O O O Hf O O Hf O O O Hf O O O Hf O O O Hf O Hf O O O O O O O Hf Hf O Hf Hf O O O O O O O O O Be O Be Be O Be O O Be O Be Ta O Ta", "tags": "0001010101010001011001101010100111000001011010011110001100101100101111101222212122212212112121222111122122112211111112222221122111212121122121111111111111111111111", "positions_angstrom": [[4.192, 7.309, 6.352], [10.113, 2.678, 7.028], [5.676, 0.878, 5.23], [4.309, 4.843, 12.258], [7.445, 2.252, 6.735], [8.501, 6.864, 16.116], [2.158, 2.069, 6.506], [3.818, 5.811, 13.509], [2.629, 6.923, 6.124], [10.312, 1.985, 14.935], [1.363, 6.406, 8.452], [2.327, 5.468, 10.675], [7.486, 5.762, 8.686], [6.693, 7.176, 8.573], [5.198, 10.013, 6.049], [8.204, 0.336, 9.88], [8.448, 8.192, 6.485], [7.632, 5.113, 10.136], [8.859, 6.533, 11.942], [10.499, 6.681, 6.085], [5.989, 3.708, 5.362], [3.79, 3.389, 10.114], [0.629, 7.356, 11.083], [3.377, 1.341, 7.302], [9.694, 8.979, 12.778], [1.363, 6.176, 6.825], [9.119, 0.004, 12.735], [5.959, 2.256, 6.112], [5.325, 9.404, 12.644], [1.162, 3.162, 7.188], [6.44, 9.789, 7.07], [8.586, 3.858, 12.191], [0.998, 6.094, 10.053], [9.205, 0.411, 11.16], [8.837, 1.728, 7.332], [5.156, 6.067, 5.992], [8.263, 9.516, 8.888], [6.666, 4.734, 7.732], [5.213, 7.354, 9.19], [8.537, 3.837, 13.826], [4.788, 8.552, 5.446], [4.233, 0.549, 11.12], [4.783, 5.95, 9.887], [4.737, 2.256, 7.212], [6.709, 0.252, 10.535], [1.644, 3.34, 8.744], [6.424, 5.077, 6.138], [5.42, 9.94, 11.095], [7.637, 0.076, 13.308], [1.325, 1.782, 15.511], [10.057, 3.455, 14.274], [8.926, 6.031, 8.003], [8.643, 1.626, 8.94], [3.774, 10.405, 6.718], [2.981, 0.805, 12.121], [8.869, 5.101, 11.171], [4.245, 7.67, 7.949], [7.83, 5.786, 5.637], [5.158, 8.629, 10.181], [1.404, 4.589, 6.501], [7.956, 5.282, 14.205], [10.124, 7.455, 12.383], [8.938, 6.659, 6.492], [8.978, 0.225, 6.72], [10.048, 0.894, 13.757], [2.813, 1.052, 8.799], [10.264, 5.038, 10.323], [2.549, 2.38, 9.75], [1.998, 1.711, 11.155], [3.837, 4.912, 10.719], [5.09, 5.703, 14.592], [8.029, 9.513, 7.278], [3.068, 10.247, 16.898], [9.698, 1.514, 22.344], [4.45, 9.348, 21.242], [0.951, 7.908, 22.767], [6.199, 1.512, 22.344], [0.829, 3.032, 17.497], [9.698, 6.764, 22.342], [4.384, 9.56, 19.04], [2.7, 8.231, 20.95], [7.948, 9.35, 21.246], [2.699, 6.76, 22.34], [4.548, 4.396, 19.022], [0.945, 5.468, 22.709], [0.949, 4.097, 21.241], [9.724, 5.886, 18.694], [7.944, 5.47, 22.716], [2.596, 0.466, 18.726], [10.21, 7.951, 17.337], [7.95, 2.662, 22.77], [8.599, 9.39, 15.641], [6.199, 2.983, 20.954], [0.927, 6.841, 19.127], [7.95, 7.912, 22.77], [4.448, 7.909, 22.768], [7.947, 4.1, 21.244], [6.329, 2.134, 16.982], [7.804, 8.46, 17.375], [6.391, 0.567, 18.599], [7.77, 9.552, 19.069], [2.699, 2.98, 20.949], [4.447, 2.659, 22.768], [4.266, 8.525, 17.321], [7.944, 0.221, 22.718], [9.687, 0.261, 20.759], [6.071, 7.303, 16.998], [6.692, 7.855, 14.445], [0.951, 2.659, 22.768], [2.694, 0.256, 20.758], [2.653, 5.89, 18.624], [7.922, 4.359, 19.108], [4.446, 6.893, 18.759], [4.421, 3.059, 17.532], [9.751, 4.485, 17.226], [1.243, 9.483, 19.076], [8.187, 1.671, 18.761], [0.949, 9.347, 21.242], [9.697, 8.235, 20.954], [6.194, 0.26, 20.758], [0.945, 0.218, 22.711], [4.449, 4.098, 21.241], [2.695, 5.506, 20.757], [4.154, 9.211, 14.904], [2.478, 7.612, 17.4], [6.199, 6.761, 22.343], [6.193, 5.509, 20.756], [6.198, 5.842, 18.655], [2.637, 2.242, 17.76], [2.594, 4.607, 17.017], [4.449, 0.218, 22.714], [0.96, 4.32, 19.113], [6.2, 8.234, 20.955], [6.217, 9.832, 16.898], [9.686, 5.51, 20.757], [8.075, 3.255, 17.381], [6.236, 9.798, 14.458], [9.698, 2.985, 20.954], [2.699, 1.511, 22.341], [2.464, 10.494, 14.958], [4.448, 5.467, 22.713], [7.958, 6.916, 18.793], [0.48, 1.549, 18.776], [4.65, 1.547, 18.853], [3.593, 7.29, 13.002], [0.0, 6.999, 13.92], [4.1, 3.219, 15.511], [7.613, 2.889, 14.783], [5.499, 1.237, 14.64], [1.098, 8.172, 18.211], [2.606, 5.14, 14.309], [9.602, 1.181, 19.39], [3.866, 8.737, 13.262], [3.199, 1.614, 13.534], [6.472, 2.116, 15.378], [0.948, 9.309, 15.264], [9.576, 2.077, 16.421], [4.31, 2.192, 14.404], [2.583, 9.882, 12.866], [3.018, 4.382, 15.505], [6.758, 6.22, 15.289], [6.563, 4.762, 16.918], [9.99, 8.144, 15.404]]}, "structure_after_r2SCAN": {"cell_angstrom": [10.5, 10.5, 28.0], "elements": "Si O O O O O O Si O Si O O Si O Si Si O O O O O O O Si O Si Si Si O Si O O Si O Si O O O Si Si O O O O O O Si Si O O O O O O Si Si O O O O O Si Si O O O O Si O Si O Si O Hf Hf O Hf Hf Hf O O Hf Hf O O Hf Hf O Hf O O O O O O O Hf O Hf Hf O O O Hf O O O O O O Hf O O Hf O O O Hf O O O Hf O O O Hf O Hf O O O O O O O Hf Hf O Hf Hf O O O O O O O O O Be O Be Be O Be O O Be O Be Ta O Ta", "tags": "0001010101010001011001101010100111000001011010011110001100101100101111101222212122212212112121222111122122112211111112222221122111212121122121111111111111111111111", "positions_angstrom": [[4.192, 7.309, 6.352], [10.113, 2.678, 7.028], [5.676, 0.878, 5.23], [4.484, 4.818, 12.165], [7.445, 2.252, 6.735], [8.863, 6.964, 15.905], [2.158, 2.069, 6.506], [4.1, 5.92, 13.337], [2.629, 6.923, 6.124], [10.661, 2.031, 14.725], [1.363, 6.406, 8.452], [2.384, 5.406, 10.676], [7.486, 5.762, 8.686], [6.693, 7.176, 8.573], [5.198, 10.013, 6.049], [8.306, 0.324, 9.866], [8.448, 8.192, 6.485], [7.664, 5.141, 10.141], [8.995, 6.572, 11.865], [10.499, 6.681, 6.085], [5.989, 3.708, 5.362], [3.85, 3.367, 10.044], [0.762, 7.382, 10.98], [3.377, 1.341, 7.302], [9.923, 8.954, 12.81], [1.363, 6.176, 6.825], [9.388, -0.003, 12.655], [5.959, 2.256, 6.112], [5.521, 9.508, 12.538], [1.162, 3.162, 7.188], [6.44, 9.789, 7.07], [8.743, 3.847, 12.07], [1.085, 6.071, 10.023], [9.413, 0.294, 11.058], [8.837, 1.728, 7.332], [5.156, 6.067, 5.992], [8.263, 9.516, 8.888], [6.666, 4.734, 7.732], [5.213, 7.354, 9.19], [8.839, 3.855, 13.687], [4.788, 8.552, 5.446], [4.346, 0.588, 10.949], [4.802, 5.94, 9.837], [4.737, 2.256, 7.212], [6.84, 0.317, 10.543], [1.644, 3.34, 8.744], [6.424, 5.077, 6.138], [5.534, 9.991, 10.986], [7.928, 0.165, 13.242], [1.678, 1.837, 15.28], [10.383, 3.481, 14.035], [8.926, 6.031, 8.003], [8.643, 1.626, 8.94], [3.774, 10.405, 6.718], [3.154, 0.848, 12.004], [8.958, 5.133, 11.097], [4.245, 7.67, 7.949], [7.83, 5.786, 5.637], [5.224, 8.666, 10.127], [1.404, 4.589, 6.501], [8.294, 5.303, 14.088], [10.304, 7.438, 12.294], [8.938, 6.659, 6.492], [8.978, 0.225, 6.72], [10.384, 0.91, 13.579], [2.813, 1.052, 8.799], [10.337, 5.042, 10.254], [2.573, 2.391, 9.722], [2.07, 1.731, 11.142], [3.903, 4.875, 10.665], [5.42, 5.884, 14.364], [8.029, 9.513, 7.278], [3.495, 10.374, 16.704], [10.136, 1.67, 22.08], [4.888, 9.504, 20.979], [1.39, 8.065, 22.503], [6.637, 1.669, 22.08], [1.218, 3.151, 17.255], [10.136, 6.92, 22.078], [4.876, 9.73, 18.788], [3.138, 8.387, 20.686], [8.386, 9.507, 20.982], [3.138, 6.916, 22.076], [4.978, 4.547, 18.798], [1.384, 5.624, 22.445], [1.387, 4.253, 20.977], [10.155, 6.048, 18.414], [8.382, 5.626, 22.452], [2.995, 0.644, 18.482], [10.636, 7.93, 17.139], [8.388, 2.819, 22.506], [9.088, 9.497, 15.516], [6.638, 3.139, 20.69], [1.364, 6.977, 18.952], [8.388, 8.068, 22.506], [4.886, 8.065, 22.504], [8.386, 4.256, 20.98], [6.676, 2.242, 16.794], [8.204, 8.6, 17.14], [6.733, 0.694, 18.354], [8.175, 9.713, 18.804], [3.137, 3.137, 20.685], [4.885, 2.816, 22.504], [4.66, 8.63, 17.1], [8.382, 0.377, 22.454], [10.125, 0.417, 20.495], [6.464, 7.425, 16.764], [7.126, 7.98, 14.219], [1.39, 2.815, 22.504], [3.133, 0.412, 20.494], [3.08, 6.042, 18.406], [8.326, 4.505, 18.84], [4.87, 7.049, 18.542], [4.804, 3.226, 17.303], [10.152, 4.592, 16.982], [1.66, 9.62, 18.812], [8.586, 1.801, 18.517], [1.388, 9.503, 20.978], [10.136, 8.391, 20.691], [6.632, 0.416, 20.494], [1.384, 0.374, 22.447], [4.887, 4.254, 20.977], [3.134, 5.662, 20.493], [4.462, 9.188, 14.767], [2.879, 7.736, 17.18], [6.637, 6.917, 22.079], [6.631, 5.666, 20.492], [6.625, 5.976, 18.411], [3.032, 2.362, 17.436], [3.103, 4.75, 16.821], [4.888, 0.374, 22.45], [1.398, 4.46, 18.84], [6.638, 8.39, 20.691], [6.598, 9.953, 16.618], [10.125, 5.666, 20.493], [8.459, 3.361, 17.135], [6.488, 9.871, 14.316], [10.137, 3.141, 20.691], [3.137, 1.667, 22.077], [2.803, 10.567, 14.82], [4.887, 5.623, 22.449], [8.373, 7.06, 18.555], [0.892, 1.682, 18.531], [5.013, 1.73, 18.65], [3.89, 7.361, 12.727], [0.314, 6.93, 13.756], [4.508, 3.372, 15.249], [7.96, 2.911, 14.67], [5.78, 1.319, 14.474], [1.518, 8.276, 17.994], [2.898, 5.339, 14.211], [9.996, 1.29, 19.115], [4.134, 8.781, 13.132], [3.506, 1.682, 13.362], [6.759, 2.192, 15.212], [1.363, 9.31, 15.116], [9.962, 2.17, 16.217], [4.631, 2.297, 14.178], [2.823, 9.926, 12.771], [3.448, 4.537, 15.315], [7.102, 6.341, 15.08], [6.918, 4.872, 16.677], [10.382, 8.163, 15.2]]}, "run_times": ["melt and quench of 2 cells with the learned potential PET-MAD, 64 runs (163 atoms): 3,108 to 7,064 s each on 4 vCPUs (AMD EPYC).", "r²SCAN relaxation, 128 runs (163 atoms): 104 to 1,560 s each on 16 vCPUs (AMD EPYC, Intel Xeon).", "HSE06 single point, 4 runs (163 atoms): 369 to 661 s each on 16 vCPUs (AMD EPYC, Intel Xeon)."]}